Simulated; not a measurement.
{"material": "LaLuO₃/LaScO₃ on Sr₀.₅Pb₀.₅ZrO₃(001)", "family": "junctions of perovskite oxides", "design": {"substrate": "Sr0.5Pb0.5ZrO3", "face": "001", "first": "LaLuO3", "second": "LaScO3"}, "junction": "LaLuO₃/LaScO₃ on Sr₀.₅Pb₀.₅ZrO₃(001)", "structure": "perovskite", "substrate": "Sr₀.₅Pb₀.₅ZrO₃", "face": "(001)", "method": {"program": "dft", "version": "0.2.0 for most permittivities and relaxations of superlattices", "settings": "PAW at 520 eV. Each layer is relaxed in r²SCAN as a strained bulk crystal. Its band edges are those of a dielectric-dependent hybrid, which is PBE0 with its share of exact exchange set once to the inverse of the layer's electronic permittivity in r²SCAN. r²SCAN adds the shifts from a finer k-mesh and from spin–orbit coupling. The potentials at the atoms of an r²SCAN superlattice line up the two layers, whose middles are held while the interfaces relax, and the barriers are the mean of its two interfaces'."}, "check_against_measurements": {"summary": "The barrier for holes was compared with five measured junctions (Schafranek et al., 2011; Treske et al., 2015; Baniecki et al., 2017; Kim et al., 2019; Hoffmann et al., 2026), which are too few for a verdict. Two of the five are photoemission values that their authors think 0.3 and 0.4 eV too small, and two more junctions were left out since laboratories disagree. Its mean error was 0.58 eV in a value, more than the measured values' mean size of 0.34 eV, and 0.43 eV in a change between two junctions, which beats predicting no change (0.73 eV) only through one of the five. Two barriers calculated as 1.1 eV were measured as 0.16 and 0.30 eV, and one calculated as −0.54 eV as 0.15 eV. HSE06, which hadn't been chosen beforehand, did better on the same five, with 0.37 eV in a value and 0.16 eV in a change. The barrier for electrons did worse than predicting no change, with a mean error of 1.2 eV on six junctions, whose values were derived from valence offsets and gaps, or from tunnelling fits that their authors call underestimates (Kim et al., 2017 and 2019; Cho et al., 2021). Alloys and the gaps are unchecked.", "properties": {"barrier for holes": {"bar": "missed, with too few cases, an error in a change of 0.43 eV, against a bar of 0.35 and 0.73 for predicting no change, and an error in a value of 0.58 eV, against a bar of 0.17", "least_change_taken_as_resolved": "0.75 eV"}}, "failed": {"barrier for electrons": "an error in a change of 0.83 eV, against a bar of 0.13 and 0.27 for predicting no change"}}, "warnings": "An alloy is one small ordered cell, the interfaces are undoped, and the atoms don't vibrate. Whether a layer could be grown, or would relax its strain, separate or take another structure, is untested. Each bulk layer keeps a centre of inversion, so a ferroelectric is calculated unpolarised. The superlattice's free planes can polarise. In five junctions with a titanate, barring their moves in the plane changed the r²SCAN line-up by up to 0.05 eV. Relaxed in the DFT code's r²SCAN, eleven alloys' lattice constants lay from 0.1% below to 0.8% above the interpolated ones, so an alloy's strains can be out by that much. Two B cations in equal amounts are in rock-salt order, whose gap may be far from a random alloy's. The layers share an AO plane at one interface and a BO₂ plane at the other, and the barriers are the mean of the two. Those planes leave no charge even where the cations' valences differ, so any electron gas is left out.", "definitions": "The barrier for electrons is the second layer's conduction edge less the first's, and that for holes is the first's valence edge less the second's. Of the four methods, the last is the result, and the only one that the check against measurements speaks of. The substrate only sets the lattice in the plane. Strain is positive under tension, against a lattice that in an alloy is interpolated linearly between calculated ones.", "barriers_from_the_first_layer_into_the_second_eV": {"r²SCAN": {"electrons": -0.735, "holes": 0.496}, "HSE06": {"electrons": -0.776, "holes": 0.153}, "dielectric-dependent hybrid": {"electrons": -0.834, "holes": 0.094}, "that hybrid with spin–orbit coupling": {"electrons": -0.833, "holes": 0.291}}, "calculated_alignment": "staggered (type II)", "layers": [{"material": "LaLuO₃", "is_an_ordered_model_of_an_alloy": false, "strains_along_the_cell_vectors_in_the_plane_percent": [-1.45, -1.45], "principal_strains_in_the_plane_percent": [-1.45, -1.45], "strain_along_the_growth_percent": 1.41, "mean_bonds_A": {"Lu–O": 2.199}, "warning": "The spin–orbit shift of a valence edge with Lu 4f in it is r²SCAN's, and is too large. In LaLuO₃ the DFT code gives 0.21 eV in r²SCAN, and 0.04 eV in the hybrid itself.", "mean_B_O_B_angles_degrees": {"in the plane": 142.4, "across the plane": 141.9}, "electronic_permittivity_r2scan": 4.37, "share_of_exact_exchange": 0.229, "orbitals_of_the_edges_r2scan": {"valence": {"O 2p": 0.661, "Lu 5p": 0.007, "Lu 4f": 0.293, "La 5p": 0.005, "La 5d": 0.025, "La 4f": 0.008}, "conduction": {"O 2p": 0.018, "Lu 5d": 0.312, "La 5d": 0.126, "La 4f": 0.544}}, "gap_eV": {"r²SCAN": 4.585, "HSE06": 6.3, "dielectric-dependent hybrid": 6.815, "that hybrid with spin–orbit coupling": 6.608}, "structure_before_relaxing_A": {"symbols": ["O", "O", "O", "O", "O", "O", "O", "O", "O", "O", "O", "O", "Lu", "Lu", "Lu", "Lu", "La", "La", "La", "La"], "cell": [[5.829, 0.0, 0.0], [0.0, 5.829, 0.0], [0.0, 0.0, 8.438832]], "positions": [[1.311525, 1.602975, -0.210973], [4.226025, 1.311525, 0.210973], [1.602975, 4.517475, -0.210973], [4.517475, 4.226025, 0.210973], [0.291447, 0.0, 2.109708], [2.623053, 2.9145, 2.109708], [1.311525, 1.602975, 4.430389], [4.226025, 1.311525, 4.008444], [1.602975, 4.517475, 4.430389], [4.517475, 4.226025, 4.008444], [-0.291447, 0.0, 6.329124], [3.205947, 2.9145, 6.329124], [0.0, 0.0, 0.0], [2.9145, 2.9145, 0.0], [0.0, 0.0, 4.219416], [2.9145, 2.9145, 4.219416], [2.9145, 0.0, 2.109708], [0.0, 2.9145, 2.109708], [2.9145, 0.0, 6.329124], [0.0, 2.9145, 6.329124]]}, "structure_after_relaxing_A": {"symbols": ["O", "O", "O", "O", "O", "O", "O", "O", "O", "O", "O", "O", "Lu", "Lu", "Lu", "Lu", "La", "La", "La", "La"], "cell": [[5.829, 0.0, 0.0], [0.0, 5.829, 0.0], [0.0, 0.0, 8.483364]], "positions": [[1.150314, 1.76647, 7.932452], [4.064814, 1.14803, 0.550912], [1.764186, 4.68097, 7.932452], [4.678686, 4.06253, 0.550912], [0.683449, 0.264064, 2.120841], [2.231051, 3.178564, 2.120841], [1.150314, 1.76647, 4.792594], [4.064814, 1.14803, 3.69077], [1.764186, 4.68097, 4.792594], [4.678686, 4.06253, 3.69077], [5.145551, -0.264064, 6.362523], [3.597949, 2.650436, 6.362523], [0.0, 0.0, -0.0], [2.9145, 2.9145, -0.0], [0.0, 0.0, 4.241682], [2.9145, 2.9145, 4.241682], [2.998428, -0.259327, 2.120841], [-0.083928, 2.655173, 2.120841], [2.830572, 0.259327, 6.362523], [0.083928, 3.173827, 6.362523]]}}, {"material": "LaScO₃", "is_an_ordered_model_of_an_alloy": false, "strains_along_the_cell_vectors_in_the_plane_percent": [1.67, 1.67], "principal_strains_in_the_plane_percent": [1.67, 1.67], "strain_along_the_growth_percent": -1.4, "mean_bonds_A": {"Sc–O": 2.121}, "mean_B_O_B_angles_degrees": {"in the plane": 149.7, "across the plane": 145.5}, "electronic_permittivity_r2scan": 4.63, "share_of_exact_exchange": 0.216, "orbitals_of_the_edges_r2scan": {"valence": {"O 2p": 0.976, "La 5p": 0.006, "La 5d": 0.01}, "conduction": {"O 2p": 0.02, "Sc 3d": 0.629, "La 5d": 0.094, "La 4f": 0.256}}, "gap_eV": {"r²SCAN": 4.346, "HSE06": 5.677, "dielectric-dependent hybrid": 6.074, "that hybrid with spin–orbit coupling": 6.066}, "structure_before_relaxing_A": {"symbols": ["O", "O", "O", "O", "O", "O", "O", "O", "O", "O", "O", "O", "Sc", "Sc", "Sc", "Sc", "La", "La", "La", "La"], "cell": [[5.829, 0.0, 0.0], [0.0, 5.829, 0.0], [0.0, 0.0, 8.026624]], "positions": [[1.311525, 1.602975, -0.200683], [4.226025, 1.311525, 0.200683], [1.602975, 4.517475, -0.200683], [4.517475, 4.226025, 0.200683], [0.291425, 0.0, 2.006656], [2.623075, 2.9145, 2.006656], [1.311525, 1.602975, 4.213994], [4.226025, 1.311525, 3.812629], [1.602975, 4.517475, 4.213994], [4.517475, 4.226025, 3.812629], [-0.291425, 0.0, 6.019968], [3.205925, 2.9145, 6.019968], [0.0, 0.0, 0.0], [2.9145, 2.9145, 0.0], [0.0, 0.0, 4.013312], [2.9145, 2.9145, 4.013312], [2.9145, 0.0, 2.006656], [0.0, 2.9145, 2.006656], [2.9145, 0.0, 6.019968], [0.0, 2.9145, 6.019968]]}, "structure_after_relaxing_A": {"symbols": ["O", "O", "O", "O", "O", "O", "O", "O", "O", "O", "O", "O", "Sc", "Sc", "Sc", "Sc", "La", "La", "La", "La"], "cell": [[5.829, 0.0, 0.0], [0.0, 5.829, 0.0], [0.0, 0.0, 7.993302]], "positions": [[1.201143, 1.724147, 7.576118], [4.115643, 1.190353, 0.417184], [1.713357, 4.638647, 7.576118], [4.627857, 4.104853, 0.417184], [0.588472, 0.199642, 1.998326], [2.326028, 3.114142, 1.998326], [1.201143, 1.724147, 4.413835], [4.115643, 1.190353, 3.579467], [1.713357, 4.638647, 4.413835], [4.627857, 4.104853, 3.579467], [5.240528, -0.199642, 5.994977], [3.502972, 2.714858, 5.994977], [0.0, 0.0, 0.0], [2.9145, 2.9145, 0.0], [0.0, -0.0, 3.996651], [2.9145, 2.9145, 3.996651], [2.962412, -0.245001, 1.998326], [-0.047912, 2.669499, 1.998326], [2.866588, 0.245001, 5.994977], [0.047912, 3.159501, 5.994977]]}}], "superlattice": {"thicknesses_A": {"LaLuO₃": 23.3, "LaScO₃": 26.0}, "atoms_held": [1, 3, 6, 8, 11, 14, 17, 20, 23, 26, 29, 31, 34, 36, 39, 42, 45, 48, 51, 53, 56, 59, 63, 66, 70, 73, 76, 79, 82, 85, 89, 92, 95, 98, 102, 105, 108, 111, 115, 118], "structure_before_relaxing_A": {"symbols": ["O", "O", "O", "O", "O", "O", "O", "O", "O", "O", "O", "O", "O", "O", "O", "O", "O", "O", "O", "O", "O", "O", "O", "O", "O", "O", "O", "O", "O", "O", "O", "O", "O", "Lu", "Lu", "Lu", "Lu", "Lu", "Lu", "Lu", "Lu", "Lu", "Lu", "Lu", "La", "La", "La", "La", "La", "La", "La", "La", "La", "La", "La", "O", "O", "O", "O", "O", "O", "O", "O", "O", "O", "O", "O", "O", "O", "O", "O", "O", "O", "O", "O", "O", "O", "O", "O", "O", "O", "O", "O", "O", "O", "O", "O", "O", "O", "O", "O", "O", "O", "O", "Sc", "Sc", "Sc", "Sc", "Sc", "Sc", "Sc", "Sc", "Sc", "Sc", "Sc", "Sc", "Sc", "La", "La", "La", "La", "La", "La", "La", "La", "La", "La", "La", "La", "La"], "cell": [[5.829, 0.0, 0.0], [0.0, 5.829, 0.0], [0.0, 0.0, 49.307482]], "positions": [[1.150314, 1.76647, 48.75657], [1.150314, 1.76647, 7.932452], [1.150314, 1.76647, 16.415816], [4.064814, 1.14803, 9.034276], [4.064814, 1.14803, 17.51764], [1.764186, 4.68097, 48.75657], [1.764186, 4.68097, 7.932452], [1.764186, 4.68097, 16.415816], [4.678686, 4.06253, 9.034276], [4.678686, 4.06253, 17.51764], [0.683449, 0.264064, 2.120841], [0.683449, 0.264064, 10.604205], [0.683449, 0.264064, 19.087569], [2.231051, 3.178564, 2.120841], [2.231051, 3.178564, 10.604205], [2.231051, 3.178564, 19.087569], [1.150314, 1.76647, 4.792594], [1.150314, 1.76647, 13.275958], [1.150314, 1.76647, 21.759322], [4.064814, 1.14803, 3.69077], [4.064814, 1.14803, 12.174134], [4.064814, 1.14803, 20.657498], [1.764186, 4.68097, 4.792594], [1.764186, 4.68097, 13.275958], [1.764186, 4.68097, 21.759322], [4.678686, 4.06253, 3.69077], [4.678686, 4.06253, 12.174134], [4.678686, 4.06253, 20.657498], [5.145551, 5.564936, 6.362523], [5.145551, 5.564936, 14.845887], [3.597949, 2.650436, 6.362523], [3.597949, 2.650436, 14.845887], [3.597949, 2.650436, 23.329251], [0.0, 0.0, 0.0], [0.0, 0.0, 8.483364], [0.0, 0.0, 16.966728], [2.9145, 2.9145, 8.483364], [2.9145, 2.9145, 16.966728], [0.0, 0.0, 4.241682], [0.0, 0.0, 12.725046], [0.0, 0.0, 21.20841], [2.9145, 2.9145, 4.241682], [2.9145, 2.9145, 12.725046], [2.9145, 2.9145, 21.20841], [2.998428, 5.569673, 2.120841], [2.998428, 5.569673, 10.604205], [2.998428, 5.569673, 19.087569], [5.745072, 2.655173, 2.120841], [5.745072, 2.655173, 10.604205], [5.745072, 2.655173, 19.087569], [2.830572, 0.259327, 6.362523], [2.830572, 0.259327, 14.845887], [0.083928, 3.173827, 6.362523], [0.083928, 3.173827, 14.845887], [0.083928, 3.173827, 23.329251], [1.201143, 1.724147, 24.910392], [1.201143, 1.724147, 32.903694], [1.201143, 1.724147, 40.896996], [4.115643, 1.190353, 25.74476], [4.115643, 1.190353, 33.738062], [4.115643, 1.190353, 41.731364], [4.115643, 1.190353, 0.417184], [1.713357, 4.638647, 24.910392], [1.713357, 4.638647, 32.903694], [1.713357, 4.638647, 40.896996], [4.627857, 4.104853, 25.74476], [4.627857, 4.104853, 33.738062], [4.627857, 4.104853, 41.731364], [4.627857, 4.104853, 0.417184], [0.588472, 0.199642, 27.325902], [0.588472, 0.199642, 35.319204], [0.588472, 0.199642, 43.312506], [2.326028, 3.114142, 27.325902], [2.326028, 3.114142, 35.319204], [2.326028, 3.114142, 43.312506], [1.201143, 1.724147, 29.741411], [1.201143, 1.724147, 37.734713], [1.201143, 1.724147, 45.728015], [4.115643, 1.190353, 28.907043], [4.115643, 1.190353, 36.900345], [4.115643, 1.190353, 44.893647], [1.713357, 4.638647, 29.741411], [1.713357, 4.638647, 37.734713], [1.713357, 4.638647, 45.728015], [4.627857, 4.104853, 28.907043], [4.627857, 4.104853, 36.900345], [4.627857, 4.104853, 44.893647], [5.240528, 5.629358, 23.329251], [5.240528, 5.629358, 31.322553], [5.240528, 5.629358, 39.315855], [5.240528, 5.629358, 47.309157], [3.502972, 2.714858, 31.322553], [3.502972, 2.714858, 39.315855], [3.502972, 2.714858, 47.309157], [-0.0, 0.0, 25.327576], [-0.0, 0.0, 33.320878], [-0.0, 0.0, 41.31418], [2.9145, 2.9145, 25.327576], [2.9145, 2.9145, 33.320878], [2.9145, 2.9145, 41.31418], [2.9145, 2.9145, -0.0], [-0.0, 0.0, 29.324227], [-0.0, 0.0, 37.317529], [-0.0, 0.0, 45.310831], [2.9145, 2.9145, 29.324227], [2.9145, 2.9145, 37.317529], [2.9145, 2.9145, 45.310831], [2.962412, 5.583999, 27.325902], [2.962412, 5.583999, 35.319204], [2.962412, 5.583999, 43.312506], [5.781088, 2.669499, 27.325902], [5.781088, 2.669499, 35.319204], [5.781088, 2.669499, 43.312506], [2.866588, 0.245001, 23.329251], [2.866588, 0.245001, 31.322553], [2.866588, 0.245001, 39.315855], [2.866588, 0.245001, 47.309157], [0.047912, 3.159501, 31.322553], [0.047912, 3.159501, 39.315855], [0.047912, 3.159501, 47.309157]]}, "structure_after_relaxing_A": {"symbols": ["O", "O", "O", "O", "O", "O", "O", "O", "O", "O", "O", "O", "O", "O", "O", "O", "O", "O", "O", "O", "O", "O", "O", "O", "O", "O", "O", "O", "O", "O", "O", "O", "O", "Lu", "Lu", "Lu", "Lu", "Lu", "Lu", "Lu", "Lu", "Lu", "Lu", "Lu", "La", "La", "La", "La", "La", "La", "La", "La", "La", "La", "La", "O", "O", "O", "O", "O", "O", "O", "O", "O", "O", "O", "O", "O", "O", "O", "O", "O", "O", "O", "O", "O", "O", "O", "O", "O", "O", "O", "O", "O", "O", "O", "O", "O", "O", "O", "O", "O", "O", "O", "Sc", "Sc", "Sc", "Sc", "Sc", "Sc", "Sc", "Sc", "Sc", "Sc", "Sc", "Sc", "Sc", "La", "La", "La", "La", "La", "La", "La", "La", "La", "La", "La", "La", "La"], "cell": [[5.829, 0.0, 0.0], [0.0, 5.829, 0.0], [0.0, 0.0, 49.307482]], "positions": [[1.20136, 1.795223, 48.888767], [1.150314, 1.76647, 7.932452], [1.154353, 1.765119, 16.410642], [4.064814, 1.14803, 9.034276], [4.070456, 1.157238, 17.526868], [1.789195, 4.654615, 48.893043], [1.764186, 4.68097, 7.932452], [1.760045, 4.679613, 16.41076], [4.678686, 4.06253, 9.034276], [4.672896, 4.071812, 17.527034], [0.669518, 0.262498, 2.155134], [0.683449, 0.264064, 10.604205], [0.68978, 0.271364, 19.085097], [2.253878, 3.166762, 2.099789], [2.231051, 3.178564, 10.604205], [2.225359, 3.185348, 19.085398], [1.148047, 1.771706, 4.793487], [1.150314, 1.76647, 13.275958], [1.133314, 1.787908, 21.758911], [4.057418, 1.147808, 3.680526], [4.064814, 1.14803, 12.174134], [4.064347, 1.151502, 20.671049], [1.759549, 4.681089, 4.786285], [1.764186, 4.68097, 13.275958], [1.78405, 4.704056, 21.756102], [4.677974, 4.065554, 3.678062], [4.678686, 4.06253, 12.174134], [4.681978, 4.064557, 20.673795], [5.138834, 5.565041, 6.367584], [5.145551, 5.564936, 14.845887], [3.598047, 2.650765, 6.358008], [3.597949, 2.650436, 14.845887], [3.548487, 2.682508, 23.321036], [0.015283, 0.008127, 0.069708], [0.0, 0.0, 8.483364], [0.001556, 0.003333, 16.96753], [2.9145, 2.9145, 8.483364], [2.912649, 2.917998, 16.967569], [-0.012604, 0.006145, 4.253506], [0.0, 0.0, 12.725046], [0.014945, 0.004844, 21.202884], [2.916274, 2.915248, 4.234224], [2.9145, 2.9145, 12.725046], [2.899258, 2.919885, 21.202093], [2.985834, 5.574119, 2.100153], [2.998428, 5.569673, 10.604205], [3.004418, 5.57529, 19.095185], [5.748815, 2.673794, 2.105501], [5.745072, 2.655173, 10.604205], [5.738088, 2.660007, 19.094965], [2.824252, 0.260136, 6.359513], [2.830572, 0.259327, 14.845887], [0.08473, 3.17373, 6.3632], [0.083928, 3.173827, 14.845887], [0.061494, 3.162871, 23.349847], [1.211835, 1.708395, 24.910805], [1.201143, 1.724147, 32.903694], [1.202573, 1.724749, 40.897103], [4.122773, 1.189379, 25.759616], [4.115643, 1.190353, 33.738062], [4.117227, 1.189992, 41.729666], [4.054383, 1.208708, 0.522696], [1.704836, 4.623572, 24.912635], [1.713357, 4.638647, 32.903694], [1.714568, 4.638071, 40.898048], [4.622727, 4.103383, 25.758275], [4.627857, 4.104853, 33.738062], [4.629954, 4.104758, 41.728253], [4.616157, 4.068542, 0.530264], [0.58465, 0.19307, 27.324339], [0.588472, 0.199642, 35.319204], [0.592951, 0.20151, 43.309795], [2.330665, 3.106361, 27.324059], [2.326028, 3.114142, 35.319204], [2.331004, 3.115506, 43.317324], [1.19813, 1.722995, 29.737607], [1.201143, 1.724147, 37.734713], [1.212783, 1.721435, 45.732032], [4.112637, 1.18253, 28.912796], [4.115643, 1.190353, 36.900345], [4.127442, 1.201859, 44.889143], [1.716327, 4.637488, 29.736976], [1.713357, 4.638647, 37.734713], [1.715467, 4.638287, 45.729054], [4.630706, 4.096979, 28.913104], [4.627857, 4.104853, 36.900345], [4.628199, 4.109641, 44.881649], [5.196418, 5.59812, 23.321172], [5.241566, 5.626696, 31.323068], [5.240528, 5.629358, 39.315855], [5.219618, 5.616108, 47.289227], [3.50182, 2.712023, 31.323086], [3.502972, 2.714858, 39.315855], [3.523485, 2.708706, 47.336484], [-0.014615, -0.006219, 25.323536], [0.0, 0.0, 33.320878], [0.001503, 0.000593, 41.313201], [2.92718, 2.909655, 25.32368], [2.9145, 2.9145, 33.320878], [2.91601, 2.915015, 41.31591], [2.901296, 2.924392, 0.065353], [-0.0014, -0.00491, 29.323781], [0.0, 0.0, 37.317529], [0.001325, 6.3e-05, 45.305797], [2.915464, 2.909959, 29.323832], [2.9145, 2.9145, 37.317529], [2.926392, 2.920156, 45.320945], [2.956531, 5.578427, 27.331517], [2.962412, 5.583999, 35.319204], [2.965628, 5.584766, 43.312468], [5.784913, 2.662688, 27.331638], [5.781088, 2.669499, 35.319204], [5.785316, 2.670873, 43.308831], [2.850093, 0.250444, 23.350151], [2.8678, 0.24328, 31.3227], [2.866588, 0.245001, 39.315855], [2.869364, 0.262352, 47.305176], [0.046658, 3.157548, 31.322778], [0.047912, 3.159501, 39.315855], [0.059258, 3.160179, 47.297567]]}}, "run_times": ["r²SCAN relaxation of a strained layer in the DFT code, 4 runs (20 atoms): 35 to 132 s each on 16 vCPUs (AMD EPYC, Intel Xeon).", "r²SCAN bands and permittivity of a strained layer in the DFT code, 2 runs (20 atoms): 54 to 101 s each on 16 vCPUs (AMD EPYC).", "r²SCAN, HSE06, dielectric-dependent hybrid and spin–orbit levels of a strained layer in the DFT code, 2 runs (20 atoms): 163 to 266 s each on 16 vCPUs (AMD EPYC).", "r²SCAN relaxation of the superlattice (120 atoms): 331 s on 16 vCPUs (Intel Xeon)."]}